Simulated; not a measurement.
{"step": "H in the O vacancy + H on a nearby anion → the vacancy + H₂, in a cell of charge +2", "site": "a vacancy of O", "place": "3.3 Å into the amorphous InGaZnO₄ from interface 1, amorphous InGaZnO₄ under amorphous SiO₂", "stack": "amorphous SiO₂ on amorphous InGaZnO₄", "series": ["the reactions of one O vacancy (at O178, a vacancy of O) in a stack of amorphous SiO₂ on amorphous InGaZnO₄, by the reagent", "the step H in the O vacancy + H on a nearby anion → the vacancy + H₂, in a cell of charge +2, at the O vacancy of amorphous InGaZnO₄ in a stack of amorphous SiO₂ on amorphous InGaZnO₄, by its depth at interface 1, amorphous InGaZnO₄ under amorphous SiO₂"], "model": "The clean cell has 245 atoms and is 11.0 × 11.0 Å in the plane. It repeats 14 Å of amorphous InGaZnO₄ and 12 Å of amorphous SiO₂, with no vacuum. The periodic stack has 14 Å of amorphous InGaZnO₄ and 12 Å of amorphous SiO₂, with two abrupt interfaces and no hydrogen. Both glasses were melted and quenched together, with walls to keep their cations from mixing, on the learned potential NEP89, and then annealed on the learned potential PET-MAD, while a restraint kept the layers from polarising along the normal. This one was chosen from 8 that r²SCAN relaxed, by their energies, gaps, built-in fields and odd coordinations. r²SCAN aged it by keeping whichever of 644 local disturbances lowered it, and relaxed its atoms and its period at a fixed area. The disorder of so small a cell leaves a built-in field of about 0.6 V/nm in the amorphous SiO₂, in r²SCAN. It is one model of many possible local structures.", "method": "Plane-wave PAW DFT in our DFT code, with waves that fade out about a cutoff of 510 eV and end at 561, the one k-point (¼, ¼, ¼) and 0.01 eV of Gaussian smearing. A model of springs sketched routes for this step, with its possible partners and the sides from which they meet. A learned potential followed those, and proposed 4 routes. The meta-GGA r²SCAN took a single point at each one's top, and relaxed the ends of each, with all atoms free in a fixed lattice. It ran a climbing-image nudged elastic band of five inner images on 3 of them, and the one with about the lowest top is given, with a preference for the named bonds and for low ends. That path dipped under an end, so it was run again from the dip. The screened hybrid HSE06 then relaxed that route's ends and band again. The values in the double range-separated hybrid HISS are single points on HSE06's structures. A charge's periodic images are removed by this study's own solution of Komsa and Pasquarello's model for layered dielectrics. A band edge is the bulk's in the same functional, lined up by the potential in its layer. Every functional's start, top and end were solved with a search for lower electronic states. This is one step at one site of one model, and another mechanism can be lower. The energies have no vibrations, tunnelling or temperature.", "known_errors": "Against 10 measured activation energies of H₂'s reaction with dangling bonds and of the H's loss, with zero-point terms, HSE06 was 0.35 eV off on average (16% of their size). That missed our marks, but beat predicting no change between like cases. The others' mean misses were: HISS 0.36 eV (17%), r²SCAN 0.39 eV (18%). At the Si and Ge of a channel, its barriers counted from H₂ in the gas were on average 0.33 eV too low (21%), and its energies to free an H atom 0.48 eV too high (18%). Some of the measured barriers count from H₂ dissolved in the oxide, which could move that first error by 0.1 eV (6%) either way. Those are all in Si, SiGe, SiC or SiO₂, and no other material's, passivant's or step's energy was checked. In 162 cases drawn at random, a wider search from another seed found a top over 0.1 eV lower in r²SCAN for 11, by up to 1.05 eV (65% of its barrier). In 124 cases, VASP's r²SCAN barrier on the same structures differed by 0.01 eV on average (0.9%).", "conventions": "The reaction energy is the end's less the start's. Each is this route's own local minimum, with the reactants or the products side by side, and their lowest form can lie well under it. Atoms keep their numbers in the clean stack, but for added ones and the site's own H, which follow those, and z runs across the layers. Each near atom is given in one periodic image, so a bond may cross the cell's edge. An IAO charge is an atom's charge in our DFT code's intrinsic atomic orbitals. This thin cell's gap is wider than the bulk's, so it can hold a carrier on atoms that it would leave in a thick layer.", "bonds_in_HSE06": {"broken": ["Ga11–H246", "Zn41–H246", "O176–H247"], "formed": ["Zn41–O196", "H246–H247"]}, "barrier_eV": {"HSE06": 1.39, "HISS": 1.52, "r²SCAN": 1.24}, "reverse_barrier_eV": {"HSE06": 0.31, "HISS": 0.38, "r²SCAN": 0.28}, "reaction_energy_eV": {"HSE06": 1.08, "HISS": 1.14, "r²SCAN": 0.96}, "agreement_of_the_functionals": {"spread_of_the_barrier": "0.28 eV, or 20% of HSE06's barrier", "all_give_the_reaction_energy_one_sign": true}, "paths": {"HSE06": {"distance_along_it_angstrom": [0.0, 0.95, 2.09, 3.36, 4.54, 5.52, 6.75], "uncorrected_energy_eV": [0.0, 0.02, 0.39, 0.73, 1.04, 1.43, 1.13], "lengths_angstrom": {"Ga11–H246": [1.81, 2.62, 2.98, 3.07, 3.09, 2.83, 2.77], "In24–H246": [2.32, 1.88, 1.8, 1.77, 1.78, 1.99, 2.29], "Zn41–O196": [3.03, 2.91, 2.51, 2.17, 2.07, 2.07, 2.03], "Zn41–H246": [1.81, 1.76, 1.94, 2.21, 2.32, 2.29, 2.41], "Zn49–H246": [2.91, 3.03, 3.09, 3.12, 3.11, 3.04, 2.76], "O176–H247": [1.02, 1.03, 0.97, 0.96, 0.97, 1.32, 2.58], "H246–H247": [3.49, 3.96, 3.78, 3.01, 1.91, 0.93, 0.76]}}, "r²SCAN": {"distance_along_it_angstrom": [0.0, 0.87, 2.21, 3.26, 4.35, 5.54, 6.78], "uncorrected_energy_eV": [0.0, 0.03, 0.42, 0.63, 0.97, 1.28, 0.99], "lengths_angstrom": {"Ga11–H246": [1.8, 2.54, 2.95, 3.04, 3.06, 2.83, 2.75], "In24–H246": [2.32, 1.9, 1.81, 1.78, 1.78, 1.97, 2.29], "Zn41–O196": [2.99, 2.9, 2.44, 2.2, 2.09, 2.07, 2.03], "Zn41–H246": [1.8, 1.73, 1.94, 2.13, 2.27, 2.28, 2.39], "Zn49–H246": [2.91, 3.02, 3.08, 3.1, 3.11, 3.04, 2.74], "O176–H247": [1.03, 1.04, 0.97, 0.97, 0.97, 1.31, 2.59], "H246–H247": [3.49, 3.88, 3.72, 3.13, 2.11, 0.94, 0.75]}}}, "hydrogen's_vibrations_in_r²SCAN": {"moving_atoms_with_all_others_held": ["H246", "H247"], "harmonic_modes_per_cm": {"start": [713, 859, 1032, 1237, 1359, 2453], "top": ["317i", 596, 931, 1260, 1456, 1808], "end": [298, 338, 573, 688, 888, 4164]}, "zero_point_energy_to_add_eV": {"barrier": {"H": -0.099, "D": -0.07}, "reverse_barrier": {"H": -0.056, "D": -0.039}, "reaction_energy": {"H": -0.044, "D": -0.031}}}, "rates": {"about": "Estimates as (kT/h) exp(−barrier/kT), with any zero-point term above, and with no entropy or tunnelling. They are for atoms that already lie as at that end, so the supply of a reactant isn't in them. A barrier under 0.15 eV has none, nor has a path with no top between its ends, or an end that is held or that lies over a dip. The isotope ratio is from the harmonic partition functions of the modes above. An error of 0.1 eV is a factor of 18 at 125 °C, and of 6 at 400 °C.", "forward at 125 °C": {"log10_per_second": {"HSE06": -3.4, "HISS": -5.1, "r²SCAN": -1.5}, "spread_in_decades": 3.6, "rate_over_that_with_D_for_every_moving_H": 2.4}, "forward at 400 °C": {"log10_per_second": {"HSE06": 3.5, "HISS": 2.5, "r²SCAN": 4.6}, "spread_in_decades": 2.1, "rate_over_that_with_D_for_every_moving_H": 1.8}, "reverse at 125 °C": {"log10_per_second": {"HSE06": 9.7, "HISS": 8.8, "r²SCAN": 10.1}, "spread_in_decades": 1.3, "rate_over_that_with_D_for_every_moving_H": 2.6}, "reverse at 400 °C": {"log10_per_second": {"HSE06": 11.2, "HISS": 10.7, "r²SCAN": 11.5}, "spread_in_decades": 0.8, "rate_over_that_with_D_for_every_moving_H": 2.2}}, "electrons_in_HSE06": {"gap of amorphous InGaZnO₄, eV": 2.62, "start": {"iao_charges": {"H246": -0.34, "H247": 0.39, "Ga11": 0.99, "Zn41": 1.5, "Zn49": 1.53, "In24": 1.17, "O176": -0.79}, "localised orbitals over the valence edge of amorphous InGaZnO₄": [{"eV": 4.26, "spin": "both", "filling": 0.0, "largest_shares": {"In24": 0.14, "H246": 0.08, "O208": 0.05, "O209": 0.04}}]}, "top": {"iao_charges": {"H246": -0.2, "H247": 0.22, "Ga11": 1.11, "Zn41": 1.52, "Zn49": 1.54, "In24": 1.15, "O176": -0.83}}, "end": {"iao_charges": {"H246": 0.05, "H247": 0.04, "Ga11": 1.08, "Zn41": 1.52, "Zn49": 1.54, "In24": 1.18, "O176": -0.91}}}, "ends_in_HSE06": {"start": [{"atom": "H246", "bonds_angstrom": {"Zn41": 1.807, "Ga11": 1.813}, "bond_angles_degrees": [141.8]}, {"atom": "H247", "bonds_angstrom": {"O176": 1.02}}, {"atom": "Ga11", "bonds_angstrom": {"H246": 1.813, "O61": 1.82, "O65": 1.875, "O205": 1.957, "O176": 2.053}}, {"atom": "Zn41", "bonds_angstrom": {"H246": 1.807, "O223": 1.928, "O226": 1.939, "O85": 1.942}, "bond_angles_degrees": [90.3, 102.0, 102.9, 108.2, 119.6, 129.3]}, {"atom": "Zn49", "bonds_angstrom": {"O203": 1.902, "O226": 1.998, "O61": 2.058, "O202": 2.092}, "bond_angles_degrees": [84.4, 92.9, 104.9, 105.3, 128.0, 130.7]}, {"atom": "In24", "bonds_angstrom": {"O114": 2.085, "O208": 2.128, "O209": 2.132, "O205": 2.171, "O108": 2.204}}, {"atom": "O176", "bonds_angstrom": {"H247": 1.02, "Si147": 1.686, "Ga11": 2.053}, "bond_angles_degrees": [111.5, 120.0, 128.0]}], "end": [{"atom": "H246", "bonds_angstrom": {"H247": 0.755}}, {"atom": "H247", "bonds_angstrom": {"H246": 0.755}}, {"atom": "Ga11", "bonds_angstrom": {"O61": 1.815, "O176": 1.835, "O65": 1.85, "O205": 1.936}, "bond_angles_degrees": [91.0, 94.4, 95.8, 112.6, 129.3, 138.3]}, {"atom": "Zn41", "bonds_angstrom": {"O85": 1.95, "O223": 1.953, "O226": 1.993, "O196": 2.034}, "bond_angles_degrees": [91.9, 100.0, 100.4, 112.0, 122.2, 127.9]}, {"atom": "Zn49", "bonds_angstrom": {"O203": 1.955, "O226": 2.051, "O202": 2.058, "O61": 2.101}, "bond_angles_degrees": [83.4, 88.3, 103.3, 115.5, 119.0, 135.1]}, {"atom": "In24", "bonds_angstrom": {"O114": 2.045, "O208": 2.112, "O209": 2.123, "O108": 2.17, "O205": 2.177}}, {"atom": "O176", "bonds_angstrom": {"Si147": 1.648, "Ga11": 1.835}, "bond_angles_degrees": [138.0]}]}, "near_atoms_in_HSE06_angstrom": {"start": {"H247": [2.06, 0.22, 2.48], "H246": [0.06, 0.21, -0.39], "O176": [1.27, 0.36, 1.85], "Ga11": [1.58, 1.14, -0.02], "Si147": [-0.2, 0.07, 2.63], "Zn41": [-0.89, -1.23, 0.15], "O226": [0.19, -2.38, -0.99], "In24": [-0.98, 1.45, -2.05], "O223": [-0.73, -1.38, 2.07], "O205": [1.15, 1.81, -1.81], "O66": [-1.1, 1.3, 2.08], "Zn49": [2.09, -1.85, -0.7], "O85": [-2.72, -0.63, -0.09], "O209": [-1.76, 2.36, -0.3], "O61": [2.95, 0.0, -0.4], "O65": [1.6, 2.89, 0.63], "Ga20": [-0.66, -2.48, -2.78], "O135": [0.12, 0.06, 4.19], "O208": [-2.85, 0.64, -2.65], "O100": [0.69, -1.63, -3.64], "O108": [-0.09, 0.86, -3.98], "O202": [2.73, -3.02, 0.91], "O73": [-2.49, -2.28, -2.59], "O196": [-1.8, -4.1, 0.5], "In26": [0.04, -4.48, -0.55], "Zn53": [-3.87, -1.74, 1.16], "In28": [-1.24, -3.55, 2.5], "O203": [3.64, -2.53, -1.57], "O114": [-1.55, 3.1, -3.19], "Zn50": [-2.22, 4.03, -1.47], "O194": [3.55, 2.42, 3.19], "In30": [3.77, -1.93, 2.9], "O107": [3.1, -0.11, 3.47], "Ga17": [-1.26, 1.95, -4.97], "In25": [4.7, -3.2, 0.12], "Si149": [3.81, 1.15, 4.15]}, "top, those over 0.1 Å from the start": {"H247": [0.0, 0.0, 0.0], "H246": [-0.48, -0.09, -0.8], "O176": [0.81, 0.13, 1.04], "Ga11": [1.85, 1.32, -0.03], "Si147": [-0.24, -0.03, 2.37], "Zn41": [-1.4, -1.94, 0.18], "O223": [-0.9, -1.48, 2.03], "Zn49": [2.04, -1.79, -0.61], "O85": [-2.85, -0.67, -0.05], "O61": [3.04, 0.06, -0.47], "O65": [1.64, 3.0, 0.65], "O135": [0.37, -0.04, 3.87], "O196": [-1.82, -3.94, 0.48], "Zn53": [-4.02, -1.7, 1.26], "In28": [-1.28, -3.6, 2.61], "O194": [3.39, 2.09, 2.89], "In30": [3.65, -1.91, 2.99], "O107": [3.16, -0.31, 4.01], "In25": [4.62, -3.2, 0.18]}, "end, those over 0.1 Å from the start": {"H247": [-0.68, 0.04, -0.56], "H246": [-0.23, -0.32, -1.06], "O176": [1.12, 0.02, 1.28], "Ga11": [1.78, 1.22, 0.06], "Si147": [-0.11, -0.07, 2.37], "Zn41": [-1.39, -1.99, 0.23], "In24": [-1.05, 1.53, -2.12], "O223": [-0.83, -1.51, 2.03], "O205": [1.07, 1.72, -1.67], "O66": [-1.03, 1.25, 2.02], "Zn49": [2.06, -1.76, -0.51], "O61": [3.05, 0.09, -0.58], "O135": [0.33, -0.04, 3.93], "O202": [2.66, -3.03, 0.98], "O196": [-1.8, -3.97, 0.49], "Zn53": [-4.02, -1.69, 1.25], "In28": [-1.25, -3.59, 2.64], "O203": [3.57, -2.54, -1.48], "O114": [-1.64, 3.17, -3.19], "O194": [3.41, 2.07, 2.91], "In30": [3.62, -1.9, 2.96], "O107": [3.19, -0.34, 4.06], "In25": [4.63, -3.21, 0.21]}}, "other_routes_in_r²SCAN": ["Its top lies 0.35 eV over the given one's.", "Its top lies 0.37 eV over the given one's."], "run_times": ["r²SCAN relaxation in our DFT code (245 atoms): 102 s on 16 vCPUs (AMD EPYC).", "r²SCAN single point with a search for lower states in our DFT code, 4 runs (245 to 246 atoms): 126 to 234 s each on 16 vCPUs (AMD EPYC, Intel Xeon).", "sketches of the reaction's routes from a model of springs: 5 s on 2 vCPUs (AMD EPYC).", "searches for saddles and their ends with a learned potential, and not DFT (246 atoms): 74 s on one shared H100.", "r²SCAN single point in our DFT code, 4 runs (246 atoms): 43 to 75 s each on 16 vCPUs (AMD EPYC).", "r²SCAN relaxation of a reaction's end in our DFT code, 10 runs (246 atoms): 77 to 379 s each on 16 vCPUs (AMD EPYC, Intel Xeon).", "r²SCAN elastic band in our DFT code, 4 runs (246 atoms): 1,513 to 2,165 s each on 16 vCPUs (AMD EPYC, Intel Xeon).", "HSE06 relaxation in our DFT code (245 atoms): 22 s on one H200.", "HSE06 single point with a search for lower states in our DFT code, 4 runs (245 to 246 atoms): 37 to 47 s each on one H200.", "HSE06 relaxation of a reaction's end in our DFT code, 2 runs (246 atoms): 22 to 24 s each on one H200.", "HSE06 elastic band in our DFT code (246 atoms): 110 s on one H200.", "HISS single point with a search for lower states in our DFT code, 4 runs (245 to 246 atoms): 52 to 62 s each on one H200.", "r²SCAN displacements of hydrogen in our DFT code, 3 runs (246 atoms): 300 to 499 s each on 16 vCPUs (AMD EPYC, Intel Xeon)."]}